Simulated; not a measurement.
{"formula": "SrNi4O8", "space_group": "R-3m", "property": "a calculation that gave no result", "of": {"calculation": "a search for hops in a learned potential", "settings": {"ion": "Sr", "by": "interstitial"}}, "method": {"name": "a search for hops in a learned potential, for the crystal as relaxed in r²SCAN+U (U = 2.4 eV on Ni)", "program": "UPET 0.3.1, and the DFT code"}, "notes": ["The remaining notes are on the crystal's structure and ground state.", "In our tests on oxides of divalent Mn or Ni, the gap in r²SCAN with a U was mostly too narrow, by up to 1.8 eV.", "r²SCAN+U can choose the wrong magnetic order, or give one to a crystal that really has none."], "caution": "The crystal's structure or ground state is in some doubt; see the notes after the results.", "structure": {"cell": {"a": 5.667, "c": 17.92}, "sites": [["Sr", "3a", 0, 0, 0], ["Ni", "3b", 0, 0, 0.5], ["Ni", "9d", 0.5, 0, 0.5], ["O", "6c", 0, 0, 0.2198], ["O", "18h", 0.1562, 0.8438, 0.1114]], "relaxed_in": "r²SCAN+U (U = 2.4 eV on Ni)", "starting_structure": "a calculated one from the Materials Project"}, "ground_state": {"method": "r²SCAN+U", "program": "dft", "energy_above_hull_meV_per_atom": 38, "magnetic_order": "antiferromagnetic"}, "notes_on_the_results": {"notes": ["No barrier is given for interstitial Sr, since the search in the learned potential failed to reach the saddle of a hop that may decide the barrier. So DFT had no sound path to calculate. The search ran in the learned potential PET-OMat, in a supercell of 104 atoms that repeats every 11.3 Å, with the crystal's lattice held. The interstitial and its saddles were then relaxed again in a cell of 312 atoms (13.6 Å), whose energies are given. The potential has no notion of charge. In PET-OMat the perfect supercell is slightly unstable: relaxed from small random shifts, its atoms end up to 0.19 Å from their sites, and its energy falls by 0.5 meV per atom, or 0.05 eV in all. The hops are those of the distorted supercell, with one of each kind standing for the rest. The interstitial can rest in several forms. The lowest turned up only along one of the paths, and is at (0.00, 0.50, 0.00), with 6 O at 2.48 to 2.56 Å and 6 Ni at 3.29 to 3.39 Å. Form A, which is 0.03 eV higher, is at (0.17, 0.33, 0.33), with 6 O at 2.46 to 2.50 Å and 6 Ni at 3.30 to 3.39 Å. Energies are counted from the interstitial's lowest form. The lowest hops are one in which 2 atoms move together, by 2.84 and 2.83 Å, with its saddle at 0.15 eV (0.40 in the smaller cell); one in which 2 atoms move, but not in step, by 2.83 and 2.83 Å, at 0.36 eV; one in which 2 atoms move together, by 4.74 and 2.83 Å, at 0.80 eV in the smaller cell; one of 2.55 Å along a, at 0.87 eV. A saddle that is given only for the smaller cell couldn't be followed into the larger. Of 10 candidate hops, 4 were followed to a saddle. As the potential relaxes them, without DFT, the hops that it followed to a saddle cross the crystal along a, or along a like direction in a separate row at 0.15 eV, which fails a check and may be far off. That figure doesn't count as a value. Halfway along, and roughly relaxed by the potential in the smaller cell, one hop whose saddle wasn't reached lies at 1.64 eV. The search broke down there, so that is no result. Its band had its highest image at 5.11 eV when given up, which is no result either. Every barrier, place, length and energy here, but the perfect crystal's, comes from structures that the learned potential relaxed and DFT didn't. Fixed settings of the search for hops, unless a run says otherwise: BFGS relaxes the defect's forms to 0.015 eV/Å or for 150 steps, whichever comes first. Each hop is first relaxed halfway along, in up to 5 of the roomiest ways past the atoms in between. Only hops that may bear on a barrier, and a few more, get a band, by one of those ways. Another way gets one only if its middle lies below that band's top, so a lower way can be missed. A band starts with 5 to 9 images between its ends, and has springs of 1 eV/Å² and the improved tangent. FIRE moves it to 0.3 eV/Å or for 25 steps, and then, with its top image climbing and looser limits for the others, to 0.04 eV/Å or for 80 steps. A band that passes a resting place is split there. A top image that hasn't settled is then moved on its own, by BFGS. A hop is given up if its ends relax to other places, if over 0.12 eV/Å is left on its top image, or if an atom jumps over 2.2 Å between images. In a larger cell BFGS relaxes each form and saddle to 0.01 eV/Å or for 110 steps, with a saddle kept from moving along its band. Any band still running 120 minutes into the search is stopped, and so is any relaxation at 180 minutes. Within one search, any second potential only recalculates the energies, with no atom moved, and its figures aren't given here.", "The remaining notes are on the crystal's structure and ground state.", "Learned potentials relaxed some other structures of this formula and put them higher, and DFT didn't calculate them, so one may still be lower."]}, "run_times": {"this_calculation": ["The learned potential PET-OMat, relaxations and nudged elastic bands for an interstitial's hops, then single points of the smaller cell in MACE-MPA-0 (105 atoms, at least 4 paths, minima and saddles relaxed again with 313 atoms): 47 min on 16 vCPUs (AMD EPYC)."]}}